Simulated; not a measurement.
{"formula": "Sr2ErNpN4", "space_group": "P2/m", "property": "refractive index and optical absorption", "method": {"name": "r²SCAN by independent particles, moved to HSE06's gap, without excitons, local fields, phonons or spin–orbit coupling", "program": "our DFT code", "known_error": "We have no test on magnets or with 4f electrons held in the core, and in our tests on 54 other crystals with direct gaps over 1.2 eV, it missed the refractive index measured below the gap by 3% on average."}, "notes": ["Spin–orbit coupling, which is left out, splits a partly filled f shell, and may change the gap and this spectrum markedly.", "The onsets share the error of HSE06's gap. We have no test on such magnets, and in our tests on four magnetic dioxides of actinides HSE06 missed the measured gap by 0.3 eV on average.", "The remaining notes are on the crystal's structure and ground state.", "Er is calculated as trivalent, with its 4f electrons held in the core, so their moment and levels are left out. Its PAW file is pslibrary's, regenerated with an added f projector that was set by agreement with VASP.", "A partly filled 5f shell has several states in r²SCAN, and a calculation can end in one that is up to 0.1 eV per atom above the lowest, with another gap and another ranking of the magnetic orders.", "The ground state's moments on neptunium are the spins alone, without the orbital moments that spin–orbit coupling brings. The real moments on neptunium, and their order, may be quite different, or they may vanish.", "r²SCAN puts the filled 5f levels of neptunium too high and the empty ones too low, so the real gap may be much wider than r²SCAN's. Spin–orbit coupling, which is left out, splits the 5f bands of neptunium, and may change the band gap markedly.", "r²SCAN can choose the wrong magnetic order, or give one to a crystal that really has none."], "caution": "Some of these results are doubtful; see the notes after them.", "structure": {"cell": {"a": 6, "b": 3.58, "c": 6.269, "beta": 107.83}, "sites": [["Sr", "1a", 0, 0, 0], ["Sr", "1e", 0.5, 0.5, 0], ["Er", "1f", 0, 0.5, 0.5], ["Np", "1g", 0.5, 0, 0.5], ["N", "2m", 0.2598, 0, 0.6971], ["N", "2n", 0.2665, 0.5, 0.2901]], "relaxed_in": "r²SCAN", "starting_structure": "a calculated one from the Alexandria database"}, "values": {"refractive_index_at_long_wavelengths": 2.61, "electronic_permittivity": 6.81, "refractive_index_at_589_nm": 2.75, "refractive_index_at_589_nm_by_polarisation": {"at 31° from c": 2.63, "along b": 2.8, "at 13° from a": 2.83}, "birefringence_at_long_wavelengths": 0.332, "birefringence_at_589_nm": 0.191, "abbe_number": null, "onset_of_direct_absorption_at_1_per_μm_eV": 1.65, "onset_above_band_gap_eV": 0.1, "onset_of_direct_absorption_at_10_per_μm_eV": 2.66, "direct_absorption_at_589_nm_per_μm": 4.6, "efficiency_of_an_ideal_solar_cell_0.5_μm_thick_by_direct_absorption_percent": 27.5}, "ground_state": {"method": "r²SCAN", "program": "our DFT code", "energy_above_hull_meV_per_atom": 17, "magnetic_order_without_4f_moments": "antiferromagnetic", "kind_of_order_is_decided_in_this_method": false}, "notes_on_the_results": {"notes": ["Every transition is moved up by 1.47 eV, which makes the least direct gap 1.65 eV, as in HSE06. The band gap in HSE06 is 1.56 eV, and without phonons nothing is absorbed between the two. The spectrum's run in our DFT code moved the transitions up by 1.20 eV, and our own script moved them from there to HSE06's direct gap, keeping their dipoles and finding the change in ε₁ by the Kramers–Kronig relation.", "The transition across r²SCAN's least direct gap is weak: its Kane energy 2|p|²/m is 0.20 eV, as a mean over polarisations. No transition at that point up to 3.0 eV higher has a mean Kane energy of 1 eV.", "Some polarisation reaches 1 per μm at 1.65 eV, and at 2.34 eV all of them do, a spread of 0.68 eV. The first polarisation lies along b and the last at 33° from c, 90° apart.", "Up to 9 eV, the mean ε₂, smoothed by 0.1 eV, has peaks of 1.8 at 1.8 eV, 3.8 at 2.8 eV and 6.5 at 6.0 eV.", "Light of 589 nm lies above the direct gap, so the index there is the real part of a complex one, which we haven't tested and which can change fast with the wavelength. The mean index rises by 0.2050 from 656 to 486 nm, for an Abbe number of 8.6, which doesn't count, since the crystal absorbs at or near those wavelengths.", "The mean indices, the absorption, its onsets and the efficiency are from n and k averaged over the three principal polarisations, whose permittivities are the eigenvalues of the complex tensor. The electronic permittivity is the mean of those eigenvalues in the static limit, and so needn't be the mean index squared. At 589 nm the three polarisations have indices of 2.64, 2.80 and 2.82, and coefficients 4πk/λ of 1.8, 11 and 0.97 per μm. The onsets that are given for single polarisations are for linear ones, which needn't be these. Where the polarisations differ much, a real film or powder can be far from their mean, depending on its grains' size and orientation.", "Sunlight (AM1.5G) offers 26.9 mA/cm² above the band gap of 1.56 eV, of which a film 500 nm thick on a mirror, with no reflection at its front, absorbs 23.7 by direct transitions. With only the radiative loss of a perfect absorber with that gap, a film's efficiency would be 27.5%. That is as uncertain as the absorption near the edge.", "The shift exceeds the gap that it corrects, so the strength of the absorption near the edge is uncertain. Where that absorption is strong, the index is uncertain too, even at long wavelengths. In a magnet one shift for all transitions is crude, and those within an ion's own shell, which colour many such crystals, are missing. With Np, spin–orbit coupling could lower the edge by anything from almost nothing to about 1.2 eV, and no value from this spectrum is corrected for that. If p, d or f levels of Np form a band edge, spin–orbit coupling mixes them, which can brighten a weak or forbidden transition, though not one that parity forbids, and can shrink the spread between polarisations. The 4f electrons of Er are held in the core, so every transition from or to them is missing, and the real crystal can absorb light below these onsets. r²SCAN misplaces the f levels of Np, so the transitions from or to them are unreliable.", "The HSE06 gap to which the spectrum is moved is itself unsure. Another state of the electrons lies only 0.5 meV per atom above the one that is taken, and has a gap of about 1.4 eV, so the shift hangs on a very small difference in energy.", "The remaining notes are on the crystal's structure and ground state.", "The magnetic order is undecided, since the lowest states are too close to rank with confidence."]}, "run_times": {"this_property": ["Our DFT code, HSE06 single point with band energies, 2 runs (16 atoms, 32 k-points, bands at 3 k-points, spin-polarised): 4.9 to 29 min each on 16 vCPUs (Intel Xeon).", "Our DFT code, PBEsol+U single point, 3 runs (16 atoms, 12 k-points, spin-polarised): 25 s to 1.9 min each on 4 vCPUs (Intel Xeon), summing to 3.0 min.", "Our DFT code, PBEsol+U search for the lowest filling of the orbitals (16 atoms, 12 k-points, spin-polarised, light settings): 3.1 min on 4 vCPUs (Intel Xeon).", "Our DFT code, r²SCAN single point with independent-particle optics, 2 runs (16 atoms, 336 k-points, spin-polarised): 75 s (1 k-point for the optics, 74 empty bands) and 41 min (107 empty bands, k·p interpolation between the k-points) on 16 vCPUs (Intel Xeon).", "Together these used 21 vCPU-hours.", "Of these, the runs added for an absorption spectrum (methods run: r²SCAN) used 11 vCPU-hours.", "A calculation may also rest on runs that weren't added for it."]}}